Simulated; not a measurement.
{"formula": "TmMo2SbO9", "space_group": "C2/c", "property": "refractive index and optical absorption", "method": {"name": "r²SCAN by independent particles, moved to HSE06's gap, without excitons, local fields, phonons or spin–orbit coupling", "program": "our DFT code", "known_error": "We have no test with 4f electrons held in the core, and in our tests on 54 other crystals with direct gaps over 1.2 eV, it missed the refractive index measured below the gap by 3% on average."}, "notes": ["If p, d or f levels of Sb form a band edge, spin–orbit coupling mixes them, which can brighten a weak or forbidden transition, though not one that parity forbids, and can shrink the spread between polarisations. The 4f electrons of Tm are held in the core, so every transition from or to them is missing, and the real crystal can absorb light below these onsets.", "The onsets share the error of HSE06's gap. In our tests on 35 oxides of early transition metals to which it gave over 4 eV, HSE06's gap was always wider than the measured one, mostly an edge of absorption, by 1.0 eV on average.", "Coordinates of k are in the reciprocal axes of the conventional cell.", "The remaining notes are on the crystal's structure and ground state.", "Tm is calculated as trivalent, with its 4f electrons held in the core, so their moment and levels are left out. Its PAW file is pslibrary's, regenerated with an added f projector that was set by agreement with VASP.", "Tm's empty 4f level may really lie below the conduction band, and narrow the gap.", "The gap in r²SCAN is usually too narrow, unless a real 4f level lies inside it.", "The ground state's values with spin–orbit coupling are our DFT code's without it, plus the changes that VASP finds in r²SCAN, since our DFT code can't add it with our PAW files that hold 4f electrons in the core."], "structure": {"cell": {"a": 12.823, "b": 13.967, "c": 10.618, "beta": 123.99}, "sites": [["Tm", "4e", 0, 0.1265, 0.25], ["Tm", "4e", 0, 0.6701, 0.25], ["Mo", "8f", 0.1527, 0.1071, 0.0262], ["Mo", "8f", 0.246, 0.1883, 0.6947], ["Sb", "8f", 0.1353, 0.4807, 0.5333], ["O", "8f", 0.0183, 0.4408, 0.6019], ["O", "8f", 0.0814, 0.0134, 0.898], ["O", "8f", 0.082, 0.2154, 0.931], ["O", "8f", 0.1151, 0.2632, 0.2693], ["O", "8f", 0.1311, 0.0889, 0.1749], ["O", "8f", 0.1399, 0.1662, 0.5008], ["O", "8f", 0.1779, 0.2704, 0.7539], ["O", "8f", 0.1864, 0.4084, 0.9215], ["O", "8f", 0.2163, 0.4245, 0.2034]], "relaxed_in": "r²SCAN", "starting_structure": "a calculated one from the Materials Project"}, "values": {"refractive_index_at_long_wavelengths": 2.06, "electronic_permittivity": 4.23, "refractive_index_at_589_nm": 2.12, "refractive_index_at_589_nm_by_polarisation": {"at 59° from c": 2.1, "along b": 2.11, "at 25° from a": 2.15}, "birefringence_at_long_wavelengths": 0.038, "birefringence_at_589_nm": 0.044, "abbe_number": 24, "onset_of_direct_absorption_at_1_per_μm_eV": 4.32, "onset_above_band_gap_eV": 0.12, "onset_of_direct_absorption_at_10_per_μm_eV": 4.55, "direct_absorption_at_589_nm_per_μm": 0, "efficiency_of_an_ideal_solar_cell_0.5_μm_thick_by_direct_absorption_percent": 0.0}, "ground_state": {"method": "r²SCAN", "program": "our DFT code", "energy_above_hull_meV_per_atom": 0, "magnetic_order_without_4f_moments": "none"}, "notes_on_the_results": {"notes": ["Every transition is moved up by 0.78 eV, which makes the least direct gap 4.25 eV, as in HSE06. The band gap in HSE06 is 4.20 eV, and without phonons nothing is absorbed between the two.", "The transition across r²SCAN's least direct gap, at a point near k = (0.33, 0, 0.09), is forbidden or nearly so: its Kane energy 2|p|²/m is under 0.01 eV. The first transition at that point whose mean Kane energy is 1 eV or more lies 1.12 eV higher.", "Some polarisation reaches 1 per μm at 4.29 eV, and at 4.42 eV all of them do, a spread of 0.14 eV. The first polarisation lies along b and the last nearly perpendicular to the ab plane, 90° apart.", "Up to 11 eV, the mean ε₂, smoothed by 0.1 eV, has peaks of 5.8 at 5.8 eV and 5.0 at 8.0 eV."]}, "run_times": {"this_property": ["Our DFT code, HSE06 single point with band energies (52 atoms, 2×2×2 k-mesh, bands at 2 k-points): 5.1 min on 32 vCPUs (AMD EPYC).", "Our DFT code, r²SCAN single point with independent-particle optics (52 atoms, 3×3×3 k-mesh, 440 bands, k·p interpolation between the k-points): 92 s on 16 vCPUs (AMD EPYC).", "Our DFT code, r²SCAN single point with independent-particle optics (52 atoms, 3×3×3 k-mesh, 1 k-point for the optics, 143 empty bands): 50 s on 16 vCPUs (AMD EPYC).", "Together these used 3.3 vCPU-hours."]}}